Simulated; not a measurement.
{"formula": "MnPtZnGa", "space_group": "I-4m2", "property": "relaxed structure and formation energy", "method": {"name": "r²SCAN", "program": "dft", "known_error": "On magnetic metals in our tests, it missed measured formation enthalpies by 0.08 eV per atom and volumes by 2% on average. Its competing phases and elements may have used any of our builds. Put on one zero, their energies agreed within 0.13 meV per atom in nine of ten, but about one magnetic run in fifty ended in another state."}, "notes": ["A learned potential took the relaxation's first steps, and DFT finished it. No distortion of lower symmetry was looked for, except any that an order of spins or orbitals brings, so the crystal may be unstable against one.", "The values with spin–orbit coupling rest on a further run, with no atom moved and the spins started along c. All the others leave it out.", "The hull is built from a list of measured and predicted phases of these elements, in the same method. Most of those were relaxed by a learned potential and then loosely by DFT, which in a few left the potential's cell as it was.", "In our tests the cohesive energies of 22 transition metals missed by 0.4 eV per atom on average, and a compound carries its elements' errors in proportion.", "The states at the Fermi level are averaged over about 0.1 eV.", "Our list of phases has no other structure of this formula, so none was compared.", "r²SCAN can give a metal moments that are too large, or that the real one lacks, and can choose the wrong order."], "caution": "Some of these results are doubtful; see the notes after them.", "values": {"formation_energy_eV_per_atom": -0.461, "energy_above_hull_meV_per_atom": 54, "cohesive_energy_eV_per_atom": 3.77, "band_gap_eV": 0.0, "states_at_fermi_level_per_eV_per_atom": 0.29, "unenhanced_sommerfeld_coefficient_mJ_per_K2_per_mol_of_atoms": 0.68, "density_g_per_cm3": 11.14, "volume_Å3_per_atom": 14.35, "magnetic_order": "antiferromagnetic", "kind_of_order_is_decided_in_this_method": true, "net_moment_μB_per_formula_unit": 0.0, "formation_energy_with_spin_orbit_eV_per_atom": -0.453, "band_gap_with_spin_orbit_eV": 0.0, "states_at_fermi_level_with_spin_orbit_per_eV_per_atom": 0.28, "dimensions_of_bonding": 3, "is_polar": false, "nearest_neighbours_Å": {"Mn–Ga": 2.69, "Mn–Zn": 2.69, "Pt–Zn": 2.69}, "neighbours": {"Mn": "4 Zn at 2.69 Å, 4 Ga at 2.69 Å and 4 Pt at 2.81 Å [cuboctahedron]", "Pt": "4 Zn at 2.69 Å, 4 Ga at 2.69 Å and 4 Mn at 2.81 Å [cuboctahedron]", "Zn": "4 Mn at 2.69 Å, 4 Pt at 2.69 Å and 4 Ga at 2.81 Å [cuboctahedron]", "Ga": "4 Mn at 2.69 Å, 4 Pt at 2.69 Å and 4 Zn at 2.81 Å [cuboctahedron]"}, "shortest_distances_of_other_pairs_Å": {"Mn–Mn": 3.98, "Pt–Pt": 3.98, "Zn–Zn": 3.98, "Ga–Ga": 3.98}, "lowest_mixture_of_other_formulas": [{"formula": "MnPtGa", "space_group": "P6_3/mmc", "share_of_atoms": 0.35, "formation_energy_eV_per_atom": -0.656, "structure_is_from": "the Materials Project"}, {"formula": "PtZn3", "space_group": "I4/mmm", "share_of_atoms": 0.333, "formation_energy_eV_per_atom": -0.441, "structure_is_from": "the Materials Project"}, {"formula": "Mn4PtGa3", "space_group": "P4/mmm", "share_of_atoms": 0.267, "formation_energy_eV_per_atom": -0.402, "structure_is_from": "our own calculations"}, {"formula": "PtGa2", "space_group": "Fm-3m", "share_of_atoms": 0.05, "formation_energy_eV_per_atom": -0.63, "structure_is_from": "the Materials Project"}], "energy_above_that_mixture_meV_per_atom": 54}, "structure": {"cell": {"a": 3.977, "c": 7.259}, "sites": [["Mn", "2a", 0, 0, 0], ["Pt", "2b", 0, 0, 0.5], ["Zn", "2c", 0, 0.5, 0.25], ["Ga", "2d", 0, 0.5, 0.75]], "relaxed_in": "r²SCAN", "before_relaxation": {"source": "a calculated one from the Open Quantum Materials Database", "space_group": "F-43m", "cell": {"a": 6.157}, "sites": [["Mn", "4a", 0, 0, 0], ["Pt", "4b", 0.5, 0.5, 0.5], ["Zn", "4c", 0.25, 0.25, 0.25], ["Ga", "4d", 0.75, 0.75, 0.75]]}}, "notes_on_the_results": {"notes": ["The crystal's relaxation began in space group F-43m with 4 atoms in the primitive cell, and didn't keep that symmetry.", "The formation energy is relative to antiferromagnetic δ-Mn (lower in r²SCAN than its usual form), fcc Pt, hcp Zn and α-Ga.", "Against the structure on which the magnetic orders were first compared, the lowest one's relaxation strains the crystal by up to 16.9%.", "Its electrons could fill whole bands, but these overlap the next by at least 1.64 eV."]}, "run_times": {"relaxation_and_ground_state": ["The learned potential PET-OMat, first guess at the structure, which DFT may not use (4 atoms): 7 s on 4 vCPUs (AMD EPYC).", "r²SCAN single point, 9 runs (spin-polarised): from 4 s (4 atoms, 8×8×8 k-mesh, light settings) to 54 s (8 atoms, 720 k-points) on 4 vCPUs, summing to 2.8 min.", "r²SCAN single point (8 atoms, 2,048 k-points, spin-polarised): 25 s on 16 vCPUs (Intel Xeon).", "r²SCAN relaxation (4 atoms, 9×9×9 k-mesh, spin-polarised, 4 steps): 7 s on 4 vCPUs (AMD EPYC).", "r²SCAN relaxation, 5 runs (spin-polarised): from 8 s (4 atoms, 16×16×16 k-mesh, 3 steps) to 1.9 min (8 atoms, 2,048 k-points, 11 steps) on 16 vCPUs, summing to 3.4 min.", "r²SCAN single point with band energies (8 atoms, 2,048 k-points, bands at 175 k-points, spin-polarised): 33 s on 16 vCPUs (Intel Xeon).", "r²SCAN single point with density of states (8 atoms, 216 k-points, 1,728-point k-mesh for the density of states, spin-polarised): 21 s on 16 vCPUs (Intel Xeon).", "r²SCAN+SOC single point with density of states (8 atoms, 216 k-points, 1,728-point k-mesh for the density of states): 33 s on 16 vCPUs (Intel Xeon).", "Together these used 95 vCPU-minutes."]}}